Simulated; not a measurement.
{"formula": "ScRh6Sn4", "space_group": "P-6m2", "property": "relaxed structure and formation energy", "method": {"name": "r²SCAN", "program": "dft", "known_error": "On alloys and other crystals with few anions or none in our tests, it missed measured formation enthalpies by 0.05 eV per atom and volumes by 1.5% on average. Its competing phases and elements may have used any of our builds. Put on one zero, their energies agreed within 0.13 meV per atom in nine of ten, but about one magnetic run in fifty ended in another state."}, "notes": ["A learned potential took the relaxation's first steps, and DFT finished it. No distortion of lower symmetry was looked for, except any that an order of spins or orbitals brings, so the crystal may be unstable against one.", "The values with spin–orbit coupling rest on a further run, with no atom moved. All the others leave it out.", "The hull is built from a list of measured and predicted phases of these elements, in the same method. Most of those were relaxed by a learned potential and then loosely by DFT, which in a few left the potential's cell as it was.", "In our tests the cohesive energies of 22 transition metals missed by 0.4 eV per atom on average, and a compound carries its elements' errors in proportion.", "The states at the Fermi level are averaged over about 0.1 eV.", "A label such as Rh1 counts that element's sites, in the structure's order.", "The formation energy is relative to hcp Sc (ferromagnetic in r²SCAN, unlike the real metal; the moments lower that metal by about 40 meV per Sc atom), fcc Rh and grey Sn.", "Our list of phases has no other structure of this formula, so none was compared.", "r²SCAN puts grey tin, the reference for Sn, about 0.1 eV per atom too far below white tin, the metal (against the real difference in Mehl et al., arXiv:2010.07168). So a metal's formation energy can be about 0.1 eV too high for each Sn atom, as our fit to measured intermetallics also finds, with a wide scatter. That changes its energy above the hull only where elemental Sn is a competing phase."], "structure": {"cell": {"a": 7.606, "c": 3.902}, "sites": [["Sc", "1a", 0, 0, 0], ["Rh", "3j", 0.5331, 0.4669, 0], ["Rh", "3k", 0.1971, 0.8029, 0.5], ["Sn", "1c", "1/3", "2/3", 0], ["Sn", "3k", 0.807, 0.193, 0.5]], "relaxed_in": "r²SCAN", "before_relaxation": {"source": "a guess, made by putting other elements into a known structure and scaling its cell", "space_group": "P-6m2", "cell": {"a": 7.455, "c": 4.041}, "sites": [["Sc", "1a", 0, 0, 0], ["Rh", "3j", 0.5334, 0.4666, 0], ["Rh", "3k", 0.203, 0.797, 0.5], ["Sn", "1c", "1/3", "2/3", 0], ["Sn", "3k", 0.8009, 0.1991, 0.5]]}}, "values": {"formation_energy_eV_per_atom": -0.471, "energy_above_hull_meV_per_atom": 151, "cohesive_energy_eV_per_atom": 4.99, "band_gap_eV": 0.0, "states_at_fermi_level_per_eV_per_atom": 0.38, "unenhanced_sommerfeld_coefficient_mJ_per_K2_per_mol_of_atoms": 0.91, "density_g_per_cm3": 9.66, "volume_Å3_per_atom": 17.77, "magnetic_order": "none", "formation_energy_with_spin_orbit_eV_per_atom": -0.467, "band_gap_with_spin_orbit_eV": 0.0, "states_at_fermi_level_with_spin_orbit_per_eV_per_atom": 0.39, "dimensions_of_bonding": 3, "is_polar": false, "nearest_neighbours_Å": {"Rh–Sn": 2.57, "Sc–Sn": 3.2}, "neighbours": {"Sc": "6 Sn at 3.20 Å and 6 Rh at 3.25 Å", "Rh1": "5 Sn (1 at 2.63 and 4 at 2.66 Å) and 6 Rh (4 at 3.04 and 2 at 3.05 Å)", "Rh2": "4 Sn (2 at 2.57 and 2 at 2.65 Å), 6 Rh (4 at 3.04 and 2 at 3.11 Å) and 2 Sc at 3.25 Å", "Sn1": "9 Rh (3 at 2.63 and 6 at 2.65 Å) [tricapped trigonal prism]", "Sn2": "6 Rh (2 at 2.57 and 4 at 2.66 Å), 2 Sn at 3.20 Å and 2 Sc at 3.20 Å"}, "shortest_distances_of_other_pairs_Å": {"Sc–Sc": 3.9}, "lowest_mixture_of_other_formulas": [{"formula": "RhSn", "space_group": "Pnma", "share_of_atoms": 0.364, "formation_energy_eV_per_atom": -0.488, "structure_is_by_analogy": true}, {"formula": "ScRh2Sn", "space_group": "I4/mmm", "share_of_atoms": 0.364, "formation_energy_eV_per_atom": -0.942, "structure_is_from": "OQMD"}, {"formula": "Rh2Sn", "space_group": "Pnma", "share_of_atoms": 0.273, "formation_energy_eV_per_atom": -0.373, "structure_is_from": "the Materials Project"}], "energy_above_that_mixture_meV_per_atom": 151}, "notes_on_the_results": {"notes": ["The RhSn in the mixture lies 27 meV per atom below a measured form, which is in space group P2_13 (COD 1538742).", "No lower state came from starting with parallel spins."]}, "run_times": {"relaxation_and_ground_state": ["The learned potential PET-MAD, first guess at the structure, which DFT may not use (11 atoms): 10 s on 4 vCPUs (Intel Xeon).", "r²SCAN single point, 5 runs (11 atoms): from 12 s (225 k-points, light settings) to 28 s (637 k-points) on 4 vCPUs (Intel Xeon), summing to 1.7 min.", "r²SCAN relaxation (11 atoms, 250 k-points, 6 steps): 7 s on 16 vCPUs (AMD EPYC).", "r²SCAN single point with band energies (11 atoms, 250 k-points, bands at 128 k-points): 12 s on 16 vCPUs (AMD EPYC).", "r²SCAN single point with density of states (11 atoms, 128 k-points, 1,024-point k-mesh for the density of states): 36 s on 4 vCPUs (Intel Xeon).", "r²SCAN+SOC single point with density of states (11 atoms, 128 k-points, 1,024-point k-mesh for the density of states): 28 s on 16 vCPUs (AMD EPYC).", "Together these used 22 vCPU-minutes."]}}